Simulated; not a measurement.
{"formula": "CsGeVI6", "space_group": "C2", "property": "effective masses", "method": {"name": "r²SCAN+U+rVV10 without spin–orbit coupling or phonons, as the bare bands' conductivity masses, averaged over each edge's carriers at 300 K", "program": "The DFT code and BoltzTraP2 26.3.1"}, "notes": ["A carrier's mass is the harmonic mean over directions.", "The distance to the next band is the least at one k-point, among the states within 0.1 eV of the edge.", "A density-of-states mass is that of one band with both spins which would hold as many carriers.", "Spin–orbit coupling on its heavy atoms can change the masses markedly.", "The moments are held in their order, which a real crystal may have lost at 300 K. Another order, even of nearly the same energy, can halve or double a heavy mass.", "Values are capped at 50 mₑ. A heavier mass is only rough, and the interpolation's noise can make it far too light.", "These masses can depend strongly on the U, and with the same U two codes differed by a quarter in one of our tests. Real carriers in such a crystal may hop as small polarons, which are left out.", "Coordinates of k are in the reciprocal axes of the conventional cell.", "The remaining notes are on the crystal's structure and ground state.", "The crystal's structure is within 0.1 Å of space group P312.", "In our tests on five chlorides and bromides, the gap in r²SCAN with a U was up to 1.5 eV too narrow.", "With spin–orbit coupling a gap in r²SCAN+U+rVV10 is usually too narrow, so it needn't be nearer the real one than the gap without.", "r²SCAN+U+rVV10 can choose the wrong magnetic order, or give one to a crystal that really has none.", "With a U, an order of the d orbitals can distort a crystal far more than it really does."], "caution": "Some of these results are doubtful; see the notes after them.", "values": {"electron_mass_mₑ": 9.3, "electron_masses_by_direction_mₑ": {"along b": 6.0, "along a": 7.2, "along c": "over 50"}, "electron_density_of_states_mass_mₑ": 6.9, "effective_density_of_conduction_states_at_300_K_per_cm3": 4.5e+20, "conduction_bottom_at": "near k = (0.21, 0, 0.13)", "distance_to_the_next_conduction_band_of_its_spin_eV": 1.26, "distance_to_the_conduction_bottom_of_the_other_spin_eV": 1.62, "hole_mass_mₑ": 1.9, "hole_masses_by_direction_mₑ": {"at 2° from a": 1.1, "along b": 1.8, "at 2° from the normal to the ab plane": 9.1}, "hole_density_of_states_mass_mₑ": 2.1, "effective_density_of_valence_states_at_300_K_per_cm3": 7.4e+19, "valence_top_at": "near k = (0.24, 0, 0.47)", "distance_to_the_next_valence_band_of_its_spin_eV": 0.53, "distance_to_the_valence_top_of_the_other_spin_eV": 0.23}, "structure": {"cell": {"a": 7.359, "b": 12.787, "c": 8.614, "beta": 90.03}, "sites": [["Cs", "2a", 0, 0, 0], ["Ge", "2b", 0, 0.3344, 0.5], ["V", "2b", 0, 0.6675, 0.5], ["I", "4c", 0.1389, 0.509, 0.6891], ["I", "4c", 0.1654, 0.8163, 0.6881], ["I", "4c", 0.1942, 0.1759, 0.6896]], "relaxed_in": "r²SCAN+U+rVV10 (U = 1 eV on V)", "starting_structure": "a calculated one from the Alexandria database"}, "ground_state": {"method": "r²SCAN+U+rVV10", "program": "dft", "energy_above_hull_meV_per_atom": 95, "magnetic_order": "ferromagnetic", "kind_of_order_is_decided_in_this_method": false}, "notes_on_the_results": {"notes": ["The conduction band comes within 0.02 eV of its bottom at a point near k = (0.24, 0, 0.47) too.", "Electrons, whose edge lies at a point near k = (0.21, 0, 0.13): 5.95 mₑ along b, 7.22 along a and 61 along c, with a harmonic mean of 9.29. Their band comes within 0.02 eV of that edge at a point near k = (0.24, 0, 0.47), where the gap counts as direct. Their density-of-states mass, that of one band with both spins which would hold as many carriers as all their valleys do, is 6.87 mₑ. At the edge's own wavevector, the next band of its spin lies 1.45 eV higher. Among the states within 0.1 eV of the edge, that vertical distance falls to about 1.26 eV. The other spin's edge lies about 1.62 eV higher.", "HSE06 puts the conduction bottom near k = (0.33, 1, −0.33), so the electrons' masses may differ from these.", "HSE06 puts the valence top at zone-boundary point k = (0, 1, 0), so the holes' masses may differ from these.", "The real crystal may be a metal, without these band edges.", "The remaining notes are on the crystal's structure and ground state.", "The crystal's relaxation began in space group P312 with 9 atoms in the primitive cell, and didn't keep that symmetry.", "The magnetic order is undecided, since the lowest states are too close to rank with confidence."], "on_the_method": {"known_error": "We have no test on magnets or on bands as narrow as its electrons', whose masses depend strongly on the functional and the U, and whose real carriers often hop as small polarons."}}, "run_times": {"this_property": ["r²SCAN+U+rVV10 single point with band energies, 6 runs (9 atoms, 192 k-points, spin-polarised): from 34 s (bands at 2 k-points) to 2.5 min (bands at 320 k-points) on 16 vCPUs (Intel Xeon), summing to 10 min.", "BoltzTraP2, band interpolation and Boltzmann transport (9 atoms, 3 bands, 470 irreducible k-points): 4 s on 4 vCPUs (AMD EPYC).", "Together these used 2.7 vCPU-hours."]}}